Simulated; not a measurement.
{"formula": "Ba2ScO3Br", "space_group": "P4/nmm", "property": "relaxed structure and formation energy", "method": {"name": "r²SCAN", "program": "dft", "known_error": "On oxides and halides in our tests, it missed measured formation enthalpies by 0.07 eV per atom and volumes by 1% on average. Its competing phases and elements may have used any of our builds. Put on one zero, their energies agreed within 0.13 meV per atom in nine of ten, but about one magnetic run in fifty ended in another state."}, "notes": ["A learned potential took the relaxation's first steps, and DFT finished it. No distortion of lower symmetry was looked for, except any that an order of spins or orbitals brings, so the crystal may be unstable against one.", "The hull is built from a list of measured and predicted phases of these elements, in the same method. Most of those were relaxed by a learned potential and then loosely by DFT, which in a few left the potential's cell as it was.", "In our tests the cohesive energies of 22 transition metals missed by 0.4 eV per atom on average, and a compound carries its elements' errors in proportion.", "A label such as Ba1 counts that element's sites, in the structure's order.", "Our list of phases has no other structure of this formula, so none was compared.", "The gap in r²SCAN is typically 20 to 30% too narrow, by our tests."], "values": {"formation_energy_eV_per_atom": -3.211, "energy_above_hull_meV_per_atom": 0, "cohesive_energy_eV_per_atom": 5.78, "band_gap_eV": 4.01, "gap_is_direct": false, "least_direct_gap_eV": 4.23, "density_g_per_cm3": 5.38, "volume_Å3_per_atom": 19.72, "magnetic_order": "none", "dimensions_of_bonding": 3, "is_polar": false, "nearest_neighbours_Å": {"Sc–O": 1.96, "Ba–O": 2.63, "Ba–Br": 3.27}, "neighbours": {"Ba1": "9 O (1 at 2.63, 4 at 2.93 and 4 at 2.99 Å)", "Ba2": "4 O at 2.72 Å, 5 Br (4 at 3.27 and 1 at 3.81 Å), 4 Sc at 3.61 Å and 1 Ba at 3.75 Å", "Sc": "5 O (1 at 1.96 and 4 at 2.13 Å) and 1 Br at 3.37 Å", "O1": "1 Sc at 1.96 Å and 5 Ba (1 at 2.63 and 4 at 2.99 Å)", "O2": "2 Sc at 2.13 Å (163° apart) and 4 Ba (2 at 2.72 and 2 at 2.93 Å)", "Br": "5 Ba (4 at 3.27 and 1 at 3.81 Å) and 1 Sc at 3.37 Å"}, "shortest_distances_of_other_pairs_Å": {"Ba–Sc": 3.44}, "lowest_mixture_of_other_formulas": [{"formula": "Ba3Sc2O5Br2", "space_group": "I4/mmm", "share_of_atoms": 0.429, "formation_energy_eV_per_atom": -3.258, "structure_is_by_analogy": true}, {"formula": "Ba3Sc2O6", "space_group": "I4/mmm", "share_of_atoms": 0.393, "formation_energy_eV_per_atom": -3.325, "structure_is_from": "OQMD"}, {"formula": "Ba2OBr2", "space_group": "Ibam", "share_of_atoms": 0.179, "formation_energy_eV_per_atom": -2.729, "structure_is_from": "the Materials Project"}], "energy_above_that_mixture_meV_per_atom": -22}, "structure": {"origin_choice": 2, "cell": {"a": 4.219, "c": 15.51}, "sites": [["Ba", "2c", 0.25, 0.25, 0.0923], ["Ba", "2c", 0.25, 0.25, 0.3342], ["Sc", "2c", 0.25, 0.25, 0.7966], ["O", "2c", 0.25, 0.25, 0.923], ["O", "4f", 0.75, 0.25, 0.2232], ["Br", "2c", 0.25, 0.25, 0.5796]], "relaxed_in": "r²SCAN", "before_relaxation": {"source": "a guess, made by putting other elements into another crystal's structure, and relaxing or resizing it with learned potentials", "space_group": "P4/nmm", "origin_choice": 2, "cell": {"a": 4.225, "c": 15.432}, "sites": [["Ba", "2c", 0.25, 0.25, 0.0925], ["Ba", "2c", 0.25, 0.25, 0.3358], ["Sc", "2c", 0.25, 0.25, 0.796], ["O", "2c", 0.25, 0.25, 0.923], ["O", "4f", 0.75, 0.25, 0.2238], ["Br", "2c", 0.25, 0.25, 0.5793]]}}, "notes_on_the_results": {"notes": ["Through its 9 O, Ba1 shares faces with 5 Ba and 4 Sc, edges with 4 Ba, and corners with 8 Ba and 1 Sc. Through its 4 O and 5 Br, Ba2 shares faces with 5 Ba and 4 Sc, edges with 4 Ba, and corners with 8 Ba and 1 Sc. Through its 5 O and 1 Br, Sc shares faces with 8 Ba, and corners with 2 Ba and 4 Sc (Sc–O–Sc 163°).", "The strongest bonds, judged by their lengths, form a three-dimensional network, which would be layers without the Ba–Br bonds of 3.81 Å or more.", "The formation energy is relative to bcc Ba, hcp Sc (ferromagnetic in r²SCAN, unlike the real metal; the moments lower that metal by about 40 meV per Sc atom), O₂ molecules and solid Br₂.", "The relaxed crystal is itself among the listed phases, one built by analogy with a form of Ba₂ScO₃F.", "No moments survive from a start with parallel spins.", "The band gap is indirect, from M to Γ. The least direct gap lies at Γ."]}, "run_times": {"relaxation_and_ground_state": ["The learned potential PET-MAD, first guess at the structure, which DFT may not use (14 atoms): 12 s on 4 vCPUs (AMD EPYC).", "r²SCAN single point (14 atoms, 32 k-points, spin-polarised): 11 s on 4 vCPUs (Intel Xeon).", "r²SCAN relaxation, 2 runs (14 atoms, 32 k-points): 10 s (3 steps) and 14 s (6 steps) on 4 vCPUs (Intel Xeon).", "r²SCAN relaxation (14 atoms, 243 k-points, 2 steps): 9 s on 16 vCPUs (AMD EPYC).", "r²SCAN single point with band energies, 2 runs (14 atoms, 32 k-points): 9 s (bands at 17 k-points) and 14 s (bands at 43 k-points) on 4 vCPUs (Intel Xeon).", "Together these used 7.1 vCPU-minutes."]}}